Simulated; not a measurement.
{"series": "Loss of OiPr from MH(OiPr) as a radical, in the gas", "what_changes": "the central atom, M", "about": "These values are gathered from the members' own records, and the series may have further members that aren't given here. A pair of members is compared in the methods that have both. The methods disagree on it if two put it in opposite orders, each by more than any stated margin, and it's otherwise too close to tell if one is within that margin. Signs are counted likewise. A percentage is null where the mean size is within the margin. Agreement between methods doesn't show that they're right.", "quantities": [{"quantity": "the reaction's enthalpy at 298 K, in kJ/mol", "methods_and_checks": ["Single points, in Gaussian bases, on PBE0-D3(BJ) structures, with shared vibrational and spin–orbit terms. CCSD(T) is in a triple-zeta basis, with MP2's correction to quadruple zeta. A member may never have been made. The check that follows covers only the members that are marked as within it. On 36 measured main-group bond enthalpies (nearly all to H, halogens or alkyls, and none of them to Ga or In), ωB97M-V is off by a mean of 10 kJ/mol (3.1%), and passes the marks that were set beforehand."], "members": [{"member": "ZnH(OiPr)", "note": "ωB97M-V's reaction energy is 27 kJ/mol below CCSD(T)'s 409 (both electronic), so the main value is unsure.", "ωB97M-V": 369.8, "PBE0-D3(BJ)": 352.1, "r²SCAN-D4": 355.2, "ωB97M(2)": 381.4, "CCSD(T)": 396.4}, {"member": "SeH(OiPr)", "ωB97M-V": 214.0, "PBE0-D3(BJ)": 209.3, "r²SCAN-D4": 203.3, "ωB97M(2)": 226.9, "CCSD(T)": 222.7}], "agreement": {"margin": 4.0, "all methods": {"on_each_member's_sign": {"agree": 2, "disagree": 0}, "on_each_pair's_order": {"agree": 1, "disagree": 0}}, "PBE0-D3(BJ) against ωB97M-V": {"on_each_member's_sign": {"agree": 2, "disagree": 0}, "on_each_pair's_order": {"agree": 1, "disagree": 0}, "mean_difference": -11.2, "mean_absolute_difference_as_percent_of_the_mean_size": 3.8, "mean_absolute_difference_in_changes_between_members_as_percent_of_their_mean_size": 8.3}, "r²SCAN-D4 against ωB97M-V": {"on_each_member's_sign": {"agree": 2, "disagree": 0}, "on_each_pair's_order": {"agree": 1, "disagree": 0}, "mean_difference": -12.7, "mean_absolute_difference_as_percent_of_the_mean_size": 4.3, "mean_absolute_difference_in_changes_between_members_as_percent_of_their_mean_size": 2.5}, "ωB97M(2) against ωB97M-V": {"on_each_member's_sign": {"agree": 2, "disagree": 0}, "on_each_pair's_order": {"agree": 1, "disagree": 0}, "mean_difference": 12.2, "mean_absolute_difference_as_percent_of_the_mean_size": 4.2, "mean_absolute_difference_in_changes_between_members_as_percent_of_their_mean_size": 0.8}, "CCSD(T) against ωB97M-V": {"on_each_member's_sign": {"agree": 2, "disagree": 0}, "on_each_pair's_order": {"agree": 1, "disagree": 0}, "mean_difference": 17.6, "mean_absolute_difference_as_percent_of_the_mean_size": 6.0, "mean_absolute_difference_in_changes_between_members_as_percent_of_their_mean_size": 11.5}}}, {"quantity": "the length of the bond that breaks, in Å", "methods_and_checks": ["Relaxed in PBE0-D3(BJ), in the DFT code. On 33 measured gas-phase bond lengths, PBE0-D3(BJ) is off by a mean of 0.009 Å (0.5%), and passes the marks that were set beforehand."], "members": [{"member": "ZnH(OiPr)", "PBE0-D3(BJ)": 1.765}, {"member": "SeH(OiPr)", "PBE0-D3(BJ)": 1.79}]}]}